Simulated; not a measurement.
{"formula": "C4H4O4", "space_group": "P2_1/c", "property": "band gap", "method": {"name": "HSE06, without phonons or spin–orbit coupling, but for the values that name the coupling", "program": "dft", "known_error": "In our tests on crystals of molecules or rare-gas atoms, HSE06's gap was 2 to 4.6 eV narrower than our G₀W₀'s and 3.8 narrower than one measured band gap, though 0.3 above one edge of absorption."}, "notes": ["HSE06's band edges were sought on its k-mesh, at points where the ground state's bands lie at or near their edges, and where its own levels pointed to a narrower gap. So a place that symmetry doesn't fix is usually taken from those bands, and is only rough.", "Coordinates of k are in the reciprocal axes of the conventional cell."], "structure": {"cell": {"a": 6.86, "b": 10.004, "c": 7.008, "beta": 115.71}, "sites": [["C", "4e", 0.0283, 0.1508, 0.2777], ["C", "4e", 0.1922, 0.0663, 0.4413], ["C", "4e", 0.3677, 0.1053, 0.6137], ["C", "4e", 0.452, 0.2406, 0.6939], ["H", "4e", 0.1648, 0.5404, 0.9143], ["H", "4e", 0.2287, 0.6443, 0.4813], ["H", "4e", 0.2139, 0.1746, 0.9588], ["H", "4e", 0.4686, 0.0267, 0.7155], ["O", "4e", 0.0311, 0.2255, 0.7764], ["O", "4e", 0.1228, 0.5818, 0.3712], ["O", "4e", 0.3515, 0.1518, 0.0945], ["O", "4e", 0.3804, 0.7525, 0.6406]], "relaxed_in": "r²SCAN+rVV10", "starting_structure": "a measured one from the Crystallography Open Database"}, "values": {"band_gap_eV": 4.45, "gap_type": "indirect", "valence_top_at": "near k = (0.2, 0, 0.2)", "conduction_bottom_at": "zone-boundary point k = (0.5, 0, 0)", "least_direct_gap_eV": 4.52, "least_direct_gap_at": "near k = (0.2, 0, 0.2)", "band_gap_with_spin_orbit_eV": 4.45}, "ground_state": {"method": "r²SCAN+rVV10", "program": "dft", "energy_above_hull_meV_per_atom": 174, "band_gap_eV": 3.25, "magnetic_order": "none"}, "notes_on_the_results": {"notes": ["At their nearest, the two edges' k-points lie 0.28 Å⁻¹ apart.", "Spin–orbit coupling doesn't change the gap in r²SCAN on this structure, and so is taken not to change HSE06's.", "The remaining notes are on the crystal's structure and ground state.", "Its volume ends 8% smaller and its cell's c ends 7% shorter than in the measured structure from which it began. The calculation leaves out thermal and zero-point expansion."]}, "run_times": {"this_property": ["HSE06 single point with band energies (48 atoms, 20 k-points, bands at 7 k-points): 25 s on 16 vCPUs (Intel Xeon).", "r²SCAN single point, 2 runs (48 atoms): 6 s (24 k-points) and 13 s (90 k-points) on 16 vCPUs (Intel Xeon).", "r²SCAN single point with band energies, 3 runs (48 atoms, 24 k-points): from 7 s (bands at 11 k-points) to 15 s (bands at 68 k-points) on 16 vCPUs (Intel Xeon), summing to 32 s.", "r²SCAN+SOC single point with band energies (48 atoms, 24 k-points, with a search for the band edges over many further k-points): 18 s on 16 vCPUs (Intel Xeon).", "Together these used 25 vCPU-minutes.", "Of these, the runs added for a study of the band edges with spin–orbit coupling (methods run: r²SCAN, r²SCAN+SOC) used 18 vCPU-minutes.", "A calculation may also rest on runs that weren't added for it."]}}